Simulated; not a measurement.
{"formula": "MnCr3(PO4)6", "space_group": "P1", "property": "band gap", "method": {"name": "HSE06, without phonons or spin–orbit coupling", "program": "dft", "known_error": "In our tests on 44 magnetic insulators of 3d metals, HSE06 missed the measured gap, mostly an edge of absorption, by 0.7 eV on average, and was usually too wide."}, "notes": ["HSE06's band edges were sought on its k-mesh, at points where the ground state's bands lie at or near their edges, and where its own levels pointed to a narrower gap. So a place that symmetry doesn't fix is usually taken from those bands, and is only rough.", "HSE06 can hold up moments and open a false gap in a compound that is really a metal, as many with one d electron or a mixed valence are.", "Coordinates of k are in the reciprocal axes of the conventional cell.", "The remaining notes are on the crystal's structure and ground state.", "r²SCAN+U can choose the wrong magnetic order, or give one to a crystal that really has none.", "With a U, an order of the d orbitals can distort a crystal far more than it really does."], "caution": "The crystal's structure or ground state is in some doubt; see the notes after the results.", "structure": {"cell": {"a": 8.146, "b": 8.161, "c": 8.529, "alpha": 118.24, "beta": 90.29, "gamma": 119.82}, "sites": [["Mn", "1a", 0, 0, 0], ["Cr", "1a", 0.2133, 0.4328, 0.6466], ["Cr", "1a", 0.4924, 0.9855, 0.4815], ["Cr", "1a", 0.7077, 0.4198, 0.1285], ["P", "1a", 0.105, 0.4874, 0.306], ["P", "1a", 0.3211, 0.2076, 0.8128], ["P", "1a", 0.3801, 0.2056, 0.3112], ["P", "1a", 0.6044, 0.9268, 0.8165], ["P", "1a", 0.82, 0.9284, 0.3096], ["P", "1a", 0.8859, 0.4938, 0.8172], ["O", "1a", 0.0919, 0.5456, 0.7903], ["O", "1a", 0.1298, 0.3134, 0.1479], ["O", "1a", 0.1634, 0.5175, 0.4926], ["O", "1a", 0.1742, 0.0368, 0.8545], ["O", "1a", 0.1802, 0.0166, 0.1541], ["O", "1a", 0.245, 0.3375, 0.7961], ["O", "1a", 0.2507, 0.7111, 0.3258], ["O", "1a", 0.3452, 0.076, 0.625], ["O", "1a", 0.3487, 0.3335, 0.4964], ["O", "1a", 0.4584, 0.7028, 0.7982], ["O", "1a", 0.4613, 0.0825, 0.3359], ["O", "1a", 0.5283, 0.3888, 0.9639], ["O", "1a", 0.5308, 0.3776, 0.2732], ["O", "1a", 0.5421, 0.8995, 0.6291], ["O", "1a", 0.5789, 0.1007, 0.9711], ["O", "1a", 0.6123, 0.8701, 0.3248], ["O", "1a", 0.7291, 0.2756, 0.6353], ["O", "1a", 0.8147, 0.9829, 0.8449], ["O", "1a", 0.8318, 0.9621, 0.1467], ["O", "1a", 0.8346, 0.7364, 0.2773], ["O", "1a", 0.8682, 0.6812, 0.8431], ["O", "1a", 0.8827, 0.4647, 0.9804], ["O", "1a", 0.8918, 0.4261, 0.2678], ["O", "1a", 0.9768, 0.1424, 0.4951]], "relaxed_in": "r²SCAN+U (U = 1.7 eV on Mn and 1 eV on Cr)", "starting_structure": "a calculated one from the Alexandria database"}, "values": {"band_gap_eV": 1.12, "gap_type": "direct", "valence_top_at": "near k = (0.21, −0.61, 0.24)", "conduction_bottom_at": "near k = (0.21, −0.61, 0.24)", "least_direct_gap_eV": 1.12, "sizes_of_the_largest_moments_within_atomic_spheres_μB": {"Mn": 2.6, "Cr": 1.7, "O": 0.1}}, "ground_state": {"method": "r²SCAN+U", "program": "dft", "energy_above_hull_meV_per_atom": 73, "band_gap_eV": 0.16, "magnetic_order": "ferromagnetic"}, "notes_on_the_results": {"notes": ["Both edges belong to the majority spin.", "The valence bands are as high at a point near k = (0.1, −0.61, 0.36), to within 0.01 eV.", "The conduction bands are as low at a point near k = (0.16, −0.63, 0.16), to within 0.01 eV.", "The remaining notes are on the crystal's structure and ground state.", "The crystal's relaxation began in space group R3 with 34 atoms in the primitive cell, and didn't keep that symmetry."]}, "run_times": {"this_property": ["HSE06 single point with band energies, 3 runs (34 atoms, 3×3×3 k-mesh, spin-polarised): from 4.2 min (bands at 13 k-points) to 5.2 min (bands at 15 k-points) on 16 vCPUs (AMD EPYC), summing to 14 min."]}}